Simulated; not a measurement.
{"material": "amorphous Ti₀.₈B₀.₂O₁.₆₃N₀.₁₈ on SiGe", "family": "amorphous insulators on silicon, germanium and other cubic channels", "design": {"channel": "SiGe", "host": "Ti", "guest": "B", "share": 0.2, "nitrogen": 0.1}, "what": "one cell of amorphous Ti₀.₈B₀.₂O₁.₆₃N₀.₁₈", "formula": "Ti32B8N8O64", "method": "Quenched from the melt with the learned potential PET-MAD, which also gave the vibrations, and relaxed with its cell in r²SCAN (our DFT code). The gap with vibrations is from one snapshot, so its difference from the gap at rest is noisy. A gap is at Γ. It passes over one filled level for every 20 anions, and up to as many empty ones that are spread over fewer than ten atoms. The number of empty levels that are passed over is 1 in r²SCAN, 1 in HSE06, and in dielectric-dependent PBE0 1 at rest and 2 in the snapshot. So those four gaps may not all end on the same level. With 1 empty level passed over in each, and the same filled ones, the gaps would be 2.81, 3.86, 4.66 and 4.22 eV. Our DFT code is version 0.2.0, and VASP is version 6.6.1, in our patched build r10. PET-MAD gives forces in two ways, as the gradient of its energy and by a quicker direct prediction, which needn't agree with it. This cell was quenched with the gradient, and the glasses in the method's own check against measurements with the direct forces. The optical permittivity is from r²SCAN in VASP.", "check_against_measurements": {"summary": "This method failed its check, against internal photoemission from one group on 12 channels and photoemission from seven groups on silicon. Between channels, a change in the insulator's conduction edge over the channel's valence edge was 0.68 eV off (root mean square), where 0.5 was allowed and predicting no change gives 0.70. A change of insulator was 0.69 eV off for electrons, against 0.64, and 0.87 for holes, against 0.92. Without silica, both were about twice as far off as predicting no change. Against internal photoemission, the conduction edges of insulators other than silica lay 0.5 eV too low on silicon, on average, and 0.5 eV too high on germanium. Barriers for holes were 0.7 eV too high on average, and Al₂O₃'s and HfO₂'s on silicon 0.9 to 2.3 eV too high. Nine of the alloy channels weren't compared, SiGe among them. The channel's gap, which the barrier for electrons subtracts, is unchecked, as are the density, the permittivity and the bonds.", "properties": {}}, "caveats": ["By our own rule, a cell is partly crystallised if its cations' strongest Bragg peak is over half a perfect crystal's. Glassy ones have 0.15 to 0.4 of it, and some lie between.", "The hybrid's gaps of these glasses can miss those of real films by about 2 eV either way. Silica's is 9.9 eV against a measured 8.9 (Afanas'ev and Stesmans, 2000)."], "quench_ps": 14.7, "partly_crystallised": false, "density_g_cm3": 2.791, "optical_permittivity_zz": 3.947, "gap_ev": {"r2scan": 2.814, "hse06": 3.862, "dielectric_dependent_pbe0": 4.655, "dielectric_dependent_pbe0_with_vibrations": 4.277}, "cations": {"B": {"anions_around": 3.0, "median_bond_angstrom": 1.377}, "Ti": {"anions_around": 5.062, "median_bond_angstrom": 1.9}}, "largest_force_left_ev_angstrom": 0.055, "structure_from_learned_potential": {"lattice_angstrom": [[11.919, 0.0, 0.0], [0.0, 11.919, 0.0], [0.0, 0.0, 11.919]], "sites_fractional": [["Ti", 0.1373, 0.7539, 0.0702], ["B", 0.4062, 0.9922, 0.5405], ["O", 0.1919, 0.4496, 0.483], ["Ti", 0.4981, 0.5744, 0.4212], ["N", 0.0421, 0.2582, 0.9871], ["O", 0.7766, 0.8873, 0.4312], ["Ti", 0.3507, 0.9419, 0.7601], ["Ti", 0.5043, 0.7029, 0.1347], ["Ti", 0.5372, 0.9919, 0.184], ["O", 0.0323, 0.4733, 0.9356], ["Ti", 0.2873, 0.3956, 0.3817], ["O", 0.4184, 0.3509, 0.1495], ["O", 0.4784, 0.155, 0.2373], ["O", 0.0289, 0.0441, 0.3428], ["O", 0.198, 0.9071, 0.0419], ["O", 0.2834, 0.5054, 0.2677], ["O", 0.1845, 0.7077, 0.9032], ["O", 0.4362, 0.5677, 0.058], ["O", 0.7067, 0.336, 0.7416], ["Ti", 0.5195, 0.2427, 0.1007], ["O", 0.0006, 0.7183, 0.9862], ["O", 0.0419, 0.2447, 0.3894], ["O", 0.2305, 0.426, 0.024], ["Ti", 0.9315, 0.1494, 0.4512], ["O", 0.2316, 0.9538, 0.8511], ["Ti", 0.2486, 0.6789, 0.2751], ["N", 0.8144, 0.3867, 0.9503], ["O", 0.0512, 0.1147, 0.1365], ["O", 0.8799, 0.0437, 0.9895], ["O", 0.7992, 0.125, 0.3726], ["O", 0.8126, 0.7529, 0.0518], ["Ti", 0.6085, 0.9252, 0.4539], ["Ti", 0.3733, 0.1106, 0.3333], ["Ti", 0.0851, 0.3802, 0.0739], ["O", 0.8852, 0.2032, 0.8176], ["O", 0.631, 0.7687, 0.414], ["Ti", 0.6768, 0.3403, 0.8923], ["Ti", 0.9802, 0.726, 0.3272], ["O", 0.9858, 0.6033, 0.5553], ["B", 0.0013, 0.964, 0.4204], ["B", 0.7256, 0.5064, 0.5297], ["Ti", 0.5018, 0.5843, 0.9167], ["O", 0.2789, 0.2371, 0.3682], ["O", 0.7396, 0.5847, 0.6136], ["O", 0.3819, 0.5911, 0.8196], ["O", 0.6026, 0.8453, 0.1495], ["B", 0.7537, 0.0445, 0.3074], ["O", 0.6077, 0.0907, 0.0885], ["N", 0.3742, 0.7624, 0.1757], ["Ti", 0.8911, 0.0944, 0.1299], ["B", 0.0838, 0.1539, 0.0286], ["O", 0.5839, 0.4645, 0.8871], ["O", 0.1492, 0.3015, 0.1973], ["O", 0.154, 0.0897, 0.9649], ["B", 0.1944, 0.9837, 0.9547], ["Ti", 0.1291, 0.1787, 0.2846], ["O", 0.7449, 0.4836, 0.2051], ["Ti", 0.3774, 0.739, 0.5493], ["Ti", 0.0482, 0.6044, 0.8647], ["N", 0.5732, 0.7125, 0.9761], ["Ti", 0.8068, 0.0797, 0.8571], ["O", 0.2371, 0.6785, 0.5917], ["O", 0.552, 0.6185, 0.2631], ["O", 0.6683, 0.1637, 0.8732], ["N", 0.9531, 0.0047, 0.5229], ["O", 0.3602, 0.6884, 0.3987], ["O", 0.4235, 0.9515, 0.2917], ["O", 0.944, 0.3993, 0.7319], ["O", 0.0095, 0.8515, 0.3972], ["O", 0.9202, 0.6394, 0.7923], ["Ti", 0.6779, 0.8209, 0.0119], ["Ti", 0.9457, 0.3383, 0.8755], ["N", 0.6473, 0.5269, 0.4376], ["O", 0.4678, 0.1943, 0.9671], ["O", 0.4193, 0.9731, 0.0812], ["O", 0.4712, 0.9976, 0.8262], ["O", 0.7893, 0.4124, 0.5302], ["Ti", 0.3307, 0.468, 0.1198], ["O", 0.3299, 0.009, 0.6227], ["Ti", 0.5586, 0.0714, 0.9317], ["B", 0.922, 0.7394, 0.0687], ["O", 0.48, 0.6371, 0.5663], ["Ti", 0.8321, 0.3303, 0.6546], ["N", 0.8191, 0.6961, 0.3498], ["Ti", 0.1305, 0.589, 0.5137], ["O", 0.6403, 0.0131, 0.3222], ["O", 0.6416, 0.3213, 0.062], ["O", 0.247, 0.0563, 0.2576], ["O", 0.8282, 0.9917, 0.74], ["Ti", 0.8117, 0.3775, 0.112], ["O", 0.443, 0.0742, 0.4712], ["O", 0.1435, 0.5715, 0.7472], ["Ti", 0.7043, 0.5859, 0.3039], ["O", 0.1804, 0.8135, 0.2252], ["O", 0.953, 0.4285, 0.1405], ["O", 0.6735, 0.9479, 0.9292], ["N", 0.1155, 0.6456, 0.3675], ["Ti", 0.8738, 0.6498, 0.6486], ["O", 0.4229, 0.4408, 0.4297], ["O", 0.3547, 0.7939, 0.7157], ["B", 0.7469, 0.7807, 0.3987], ["O", 0.1972, 0.6303, 0.123], ["O", 0.9818, 0.7524, 0.1683], ["Ti", 0.8258, 0.9408, 0.5939], ["O", 0.665, 0.9791, 0.5764], ["O", 0.8801, 0.2093, 0.5796], ["O", 0.8323, 0.2278, 0.1514], ["Ti", 0.3121, 0.9123, 0.1786], ["O", 0.4522, 0.8846, 0.5222], ["O", 0.809, 0.9985, 0.2174], ["Ti", 0.2616, 0.6666, 0.774], ["O", 0.8541, 0.7957, 0.624]]}, "structure_after_r2scan": {"lattice_angstrom": [[11.905, 0.088, -0.352], [0.088, 12.071, -0.207], [-0.352, -0.207, 11.418]], "sites_fractional": [["Ti", 0.1959, 0.75, 0.0576], ["B", 0.4109, 0.9943, 0.5543], ["O", 0.178, 0.4415, 0.4953], ["Ti", 0.47, 0.5703, 0.4095], ["N", 0.0605, 0.2838, 0.9998], ["O", 0.7659, 0.8872, 0.4263], ["Ti", 0.3402, 0.9465, 0.7658], ["Ti", 0.4882, 0.7128, 0.1076], ["Ti", 0.5148, 0.9882, 0.1738], ["O", 0.0339, 0.4888, 0.9402], ["Ti", 0.278, 0.4031, 0.3879], ["O", 0.4417, 0.3561, 0.1394], ["O", 0.4714, 0.1558, 0.2337], ["O", 0.983, 0.0148, 0.3024], ["O", 0.1718, 0.9249, 0.0533], ["O", 0.326, 0.5225, 0.284], ["O", 0.1982, 0.7019, 0.8981], ["O", 0.4303, 0.5706, 0.0332], ["O", 0.6981, 0.3098, 0.7412], ["Ti", 0.5359, 0.2405, 0.0923], ["O", 0.0189, 0.7223, 0.0012], ["O", 0.0547, 0.2126, 0.3962], ["O", 0.2428, 0.4279, 0.0289], ["Ti", 0.9263, 0.1387, 0.4486], ["O", 0.2249, 0.9543, 0.8593], ["Ti", 0.229, 0.671, 0.29], ["N", 0.8174, 0.3655, 0.9603], ["O", 0.079, 0.1474, 0.1495], ["O", 0.9176, 0.0447, 0.0078], ["O", 0.7872, 0.1237, 0.3692], ["O", 0.8239, 0.7571, 0.0389], ["Ti", 0.6047, 0.9366, 0.4591], ["Ti", 0.3867, 0.1185, 0.3471], ["Ti", 0.0956, 0.4088, 0.0882], ["O", 0.9283, 0.2062, 0.8168], ["O", 0.6106, 0.7826, 0.4164], ["Ti", 0.6712, 0.3148, 0.8955], ["Ti", 0.9557, 0.6934, 0.3463], ["O", 0.9655, 0.61, 0.5278], ["B", 0.9733, 0.9453, 0.394], ["B", 0.7008, 0.4976, 0.519], ["Ti", 0.5076, 0.5698, 0.8985], ["O", 0.2992, 0.2466, 0.3859], ["O", 0.729, 0.5752, 0.6073], ["O", 0.3845, 0.5761, 0.7893], ["O", 0.5851, 0.846, 0.1328], ["B", 0.7343, 0.0489, 0.2945], ["O", 0.5865, 0.0801, 0.0723], ["N", 0.3492, 0.778, 0.1053], ["Ti", 0.9109, 0.083, 0.1623], ["B", 0.095, 0.1758, 0.0341], ["O", 0.5907, 0.4482, 0.8945], ["O", 0.1756, 0.3508, 0.2383], ["O", 0.1471, 0.1027, 0.9603], ["B", 0.1808, 0.994, 0.961], ["Ti", 0.1528, 0.2048, 0.2894], ["O", 0.7495, 0.4817, 0.206], ["Ti", 0.3865, 0.7468, 0.5536], ["Ti", 0.0467, 0.6178, 0.8673], ["N", 0.5788, 0.7002, 0.9607], ["Ti", 0.8617, 0.0856, 0.862], ["O", 0.2485, 0.67, 0.5856], ["O", 0.5321, 0.629, 0.242], ["O", 0.7163, 0.1419, 0.8755], ["N", 0.9507, 0.9963, 0.5069], ["O", 0.3584, 0.7088, 0.3961], ["O", 0.4188, 0.9512, 0.2982], ["O", 0.9189, 0.4092, 0.7298], ["O", 0.9865, 0.8324, 0.384], ["O", 0.9159, 0.644, 0.7895], ["Ti", 0.6814, 0.812, 0.008], ["Ti", 0.9484, 0.3499, 0.88], ["N", 0.6214, 0.5233, 0.4225], ["O", 0.5298, 0.2256, 0.9295], ["O", 0.3846, 0.9891, 0.0859], ["O", 0.4662, 0.0079, 0.8256], ["O", 0.7545, 0.3976, 0.5197], ["Ti", 0.3513, 0.4732, 0.1227], ["O", 0.3209, 0.0103, 0.6203], ["Ti", 0.5907, 0.0645, 0.9112], ["B", 0.9305, 0.725, 0.0755], ["O", 0.4847, 0.6424, 0.5637], ["Ti", 0.8153, 0.3263, 0.6478], ["N", 0.7891, 0.6884, 0.3583], ["Ti", 0.1226, 0.5787, 0.534], ["O", 0.6258, 0.0155, 0.3179], ["O", 0.6662, 0.3011, 0.0952], ["O", 0.2472, 0.0688, 0.2784], ["O", 0.8713, 0.9845, 0.7458], ["Ti", 0.8289, 0.3675, 0.1284], ["O", 0.4599, 0.0726, 0.4902], ["O", 0.1272, 0.5863, 0.7242], ["Ti", 0.6813, 0.5837, 0.2907], ["O", 0.1927, 0.815, 0.2387], ["O", 0.9639, 0.4377, 0.1602], ["O", 0.6705, 0.9297, 0.9171], ["N", 0.1156, 0.6333, 0.3802], ["Ti", 0.861, 0.6468, 0.637], ["O", 0.408, 0.4458, 0.4646], ["O", 0.3503, 0.7973, 0.7247], ["B", 0.7255, 0.7815, 0.4002], ["O", 0.1904, 0.6192, 0.1348], ["O", 0.9538, 0.6948, 0.1885], ["Ti", 0.8308, 0.9379, 0.5951], ["O", 0.6787, 0.9891, 0.5884], ["O", 0.8835, 0.2086, 0.5782], ["O", 0.8691, 0.2245, 0.1765], ["Ti", 0.2884, 0.9286, 0.1923], ["O", 0.4622, 0.8906, 0.5443], ["O", 0.7781, 0.0109, 0.1932], ["Ti", 0.2661, 0.6614, 0.7564], ["O", 0.8377, 0.7905, 0.6209]]}, "run_times": ["r²SCAN and HSE06 on the channel's crystal in our DFT code (8 atoms): 40 s on 16 vCPUs (AMD EPYC).", "melt and quench of the insulator on the channel with PET-MAD, 10 runs (230 atoms): 564 to 1,484 s each on 16 vCPUs (AMD EPYC, Intel Xeon).", "r²SCAN relaxation of the stack in our DFT code, 10 runs (230 atoms): 189 to 808 s each on 16 vCPUs (AMD EPYC, Intel Xeon).", "melt, quench and vibrations of the glass with PET-MAD, on its energy's gradient, 6 runs (112 atoms): 3,371 to 3,524 s each on 4 vCPUs (AMD EPYC).", "r²SCAN relaxation of the glass in our DFT code, 6 runs (112 atoms): 253 to 934 s each on 16 vCPUs (AMD EPYC, Intel Xeon).", "levels of the glass in our DFT code, once with HSE06 and twice with dielectric-dependent PBE0, 6 runs (112 atoms): 354 to 699 s each on 16 vCPUs (AMD EPYC, Intel Xeon)."]}